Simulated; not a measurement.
{"fragment": "MoOBr", "formula": "MoOBr", "face": "Mo₅Si₃(110)", "about": "Part of a network of reactions for the thermal atomic layer deposition of Mo5Si3 on itself. The slab was cut from the crystal at rev-vdW-DF2's lattice (a = 9.661, c = 4.905 Å), and is 6.8 Å thick, with its lowest 39% of atoms held and Si outermost. In rev-vdW-DF2 it had the lowest surface energy of 18 endings of 3 low-index faces that aren't polar, each in its smallest cell, at chemical potentials midway between those of the film's equilibria with its two neighbouring solids. In rev-vdW-DF2's tests of this slab with Cl, CO and an adatom, a finer k-mesh than the energies' moved an energy of adsorption by up to 0.01 eV (0.7%), a wider cell (where the site was the same) by 0.010 eV (0.5%), and more held layers by 0.11 eV (5.8%), where the percentages are of those energies' mean size.", "method": "Plane-wave PAW DFT. rev-vdW-DF2 made the structures and vibrations, from starts that learned potentials proposed, and r²SCAN+rVV10, optB88-vdW and RPBE are single points on those structures. optB88-vdW is close kin to rev-vdW-DF2, so their agreement shows little, and RPBE has no dispersion, so it binds large fragments too weakly. A star marks what is adsorbed. Each fragment is alone in its cell on a clean face, where a film that grows is crowded and rough. Energies are electronic, with no zero-point energy unless they say so. The slab is Mo30Si24, with its lowest 21 atoms held, in a cell of 1.01 nm² by 22.5 Å, with a dipole correction. Its k-mesh is 2×2 shifted for structures and 3×3 for energies, which are extrapolated from a Gaussian smearing of 0.2 eV. Each energy had a search for lower electronic states. rev-vdW-DF2's also tested for a magnet, and the other methods have spin only where it found one. Free molecules and solids were relaxed in rev-vdW-DF2 too, in cells and meshes of their own, and each method has one cutoff for them and the slab. Atoms count as bonded within 1.22 times the sum of their covalent radii plus 0.1 Å, and hollows of different stacking aren't told apart. Wavenumbers are with the slab held still, so by the reduced mass the stretch of a bond to one of its atoms is too low, by up to about half where that atom is much the lighter.", "search": "The learned potential PET-MAD relaxed 112 starts, which were made by docking it at random sites. It then tried 64 changes to the lowest. Another learned potential relaxed 144 more starts. DFT relaxed 3 of the proposed structures.", "known_errors": ["Against 9 binding energies of H, O and small molecules on Ru, Rh and Ir, derived from measurements, the mean absolute error was 0.33 eV (29% of the mean size) in rev-vdW-DF2, 0.49 (43%) in r²SCAN+rVV10, 0.33 (29%) in optB88-vdW and 0.29 (25%) in RPBE. In rev-vdW-DF2, all of them were too strong. RPBE's error is mostly that of NH₃ and two alkanes, which it binds too weakly or not at all. In rev-vdW-DF2, 7 differences between them of over 0.2 eV (0.61 on average) were 25% off, and 100% had the right sign. So rev-vdW-DF2 missed our pass mark (0.2 eV and 25%, with differences under 50% off and 85% right in sign). Trends between faces are barely tested. No measured case had a halogen, a precursor or a large ligand, or was on Mo or a compound.", "In all 26 whole reactions that were checked against tabulated enthalpies (of metal halides, carbonyls and RuO₄), all four methods put the way from the gaseous precursor to the film too far uphill, by a mean 1.6 to 1.9 eV a molecule (47% to 57% of the mean size). Their spread doesn't show this error, and how it's shared among the steps is unknown.", "A random 75 early fragments were searched again, about three times as hard and from another seed. In rev-vdW-DF2 that found a state over 0.1 eV lower (3% of a mean formation energy) in 6 of them, by at most 0.8 eV. The larger ones among them had had about 50 to 65 starts on PET-MAD, where later ones have 112."], "first_starts_that_became_something_else_on_PET-MAD": {"MoO* + Br*": 6, "MoBr* + O*": 1}, "adsorption_energy_eV": {"reaction": "MoOBr(g) → MoOBr*", "unpaired_electrons_in_the_gas": 3, "rev-vdW-DF2": -5.16, "r²SCAN+rVV10": -5.06, "optB88-vdW": -5.01, "RPBE": -3.64, "range": "1.52 eV, 32% of their mean size (0.15 eV without RPBE)", "signs": "agree"}, "formation_energy_eV": {"reaction": "Mo(solid) + HBr(g) + H2O(g) → MoOBr* + 1.5 H2(g)", "rev-vdW-DF2": -1.76, "r²SCAN+rVV10": -1.87, "optB88-vdW": -1.9, "RPBE": -0.97, "range": "0.93 eV, 57% of their mean size (0.14 eV without RPBE)", "signs": "agree"}, "desorption": {"about": "Whole, by detailed balance with an ideal gas, assuming that every collision sticks with no barrier, on 15 sites a nm². It may react sooner. The adsorbate's atoms vibrate harmonically on a rigid slab, with imaginary modes and those under 50 cm⁻¹ raised to that, which understates the entropy of what is loosely bound.", "°C": [200, 300, 400], "rev-vdW-DF2_zero_point_change_on_adsorbing_eV": 0.03, "free_energy_of_adsorption_at_10_Pa_eV": {"rev-vdW-DF2": [-3.64, -3.34, -3.04], "r²SCAN+rVV10": [-3.55, -3.25, -2.95], "optB88-vdW": [-3.49, -3.19, -2.89], "RPBE": [-2.13, -1.82, -1.52]}, "log10_rate_constant_per_s": {"rev-vdW-DF2": [-35.0, -25.6, -19.0], "r²SCAN+rVV10": [-34.0, -24.8, -18.4], "optB88-vdW": [-33.4, -24.3, -17.9], "RPBE": [-18.9, -12.3, -7.7], "range": [16.1, 13.3, 11.3], "range_without_RPBE": [1.6, 1.3, 1.1]}}, "in_rev-vdW-DF2": {"bonded": "Mo to 3 Mo and 3 Si; Br to 2 Mo; O to 2 Mo", "bonds_to_the_slab_Å": {"Mo1–Si(s)": [2.34, 2.48, 2.53], "Mo1–Mo(s)": [2.85, 2.85, 3.0], "Br2–Mo(s)": [2.65, 2.79], "O3–Mo(s)": [2.03, 2.08]}, "own_bonds_Å": {"Mo1–Br2": 2.72, "Mo1–O3": 2.16}, "bader_charge_e": -1.06, "bader_charges_e": {"Mo1": 0.46, "Br2": -0.47, "O3": -1.05}, "work_function_eV": {"clean": 4.92, "with_it": 4.67}, "d_band_centre_of_the_bonded_atoms_when_clean_eV": -0.34, "largest_move_of_a_slab_atom_Å": 0.35, "wavenumbers_cm-1": "82 92 132 151 185 219 267 339 461", "poses_and_their_eV_above_it_on_the_structures_mesh": [["Mo to 3 Mo and 3 Si; Br to 2 Mo; O to 2 Mo", 0.0], ["Mo to 3 Mo and 3 Si; O to 2 Mo", 0.18], ["Mo to 3 Mo and 3 Si; Br to 2 Mo", 0.26]], "structure_Å": "Mo1 0.00 0.00 0.62; Br2 0.76 -2.49 1.43; O3 -2.14 0.29 0.56; Mo(s) 0.84 0.71 -2.01; Si(s) -0.78 -1.25 -1.19; Mo(s) 1.89 -1.79 -0.86; Mo(s) -1.76 1.63 -0.92; Si(s) 2.40 0.65 0.14; Si(s) 0.63 2.33 0.06; Mo(s) 0.04 -3.78 -0.94; Mo(s) -3.51 -0.38 -0.85"}, "run_times": ["a search for a fragment's poses with the learned potential PET-MAD (57 atoms): 276 s on 16 vCPUs (AMD EPYC).", "relaxations with a learned potential, and not DFT (57 atoms): 15 s on one shared H100.", "rev-vdW-DF2 relaxation of a slab, 4 runs (54 to 57 atoms): 20 to 121 s each on 16 vCPUs (AMD EPYC, Intel Xeon).", "rev-vdW-DF2 single point on a slab, with a search for lower electronic states, 3 runs (54 to 57 atoms): 14 to 497 s each on 16 vCPUs (AMD EPYC, Intel Xeon).", "r²SCAN+rVV10 single point on a slab, with a search for lower electronic states, 2 runs (54 to 57 atoms): 77 to 105 s each on 16 vCPUs (AMD EPYC, Intel Xeon).", "optB88-vdW single point on a slab, with a search for lower electronic states, 2 runs (54 to 57 atoms): 19 to 47 s each on 16 vCPUs (AMD EPYC, Intel Xeon).", "RPBE single point on a slab, with a search for lower electronic states, 2 runs (54 to 57 atoms): 16 to 22 s each on 16 vCPUs (AMD EPYC).", "rev-vdW-DF2 force constants of an adsorbate by finite differences in the DFT code (57 atoms): 174 s on 16 vCPUs (Intel Xeon)."]}